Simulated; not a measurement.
{"material": "amorphous Si₆₀La₁₈Al₁₂Ti₁₀ oxide", "family": "silicate glasses and oxynitrides", "design": {"base": "Si", "second": "Al", "second_percent": 12, "third": "La", "third_percent": 18, "fourth": "Ti", "fourth_percent": 10, "nitrogen": 0}, "nominal_atomic_percent": {"Al": 4.21, "La": 6.32, "O": 64.91, "Si": 21.05, "Ti": 3.51}, "method": "One cell of this glass, which learned potentials quenched from the melt and DFT then relaxed. One cell's values scatter about the glass's. Springs kept the hot anions from pairing. So fast a quench leaves more disorder than a real glass has, and the composition may really crystallise or unmix. VASP then calculated the cells in r²SCAN+rVV10 at one k-point, without spin. A cell counts as relaxed if no force is over 0.15 eV/Å. A learned potential proposes how the ions follow a strain or a field, and directions in which it slides are pinned. That can leave one cell's modulus a fifth too high. The moduli are Voigt's averages, an upper bound. Neighbours are counted within 1.32 times the cation's usual distance to its three nearest anions, and their means are over the cations. The mean bond length averages each kind of bond's median. The formation energy is from the elements' crystals and molecules, whose runs had their own cutoff and k-meshes, with no correction. The electrons' responses are plain r²SCAN's. The spectrum is of independent electrons on a finer mesh, with the empty bands raised by HSE06's shift. Tauc's line is fitted where α is 30,000 to 200,000 per cm, and no gap is given where it ends well below the cells' lowest transitions. The index is at 633 nm, from ε∞ in a finite field, with that spectrum's dispersion.", "check_against_measurements": {"summary": "Against measurements on dense films and bulk glasses of oxides and oxynitrides, this method's mean error, and its root-mean-square error in a change, were: density 1% low and 5% (45 cases); Young's modulus 18% low and 21% (29 cases); index 1% high and 3% (34 cases); dielectric constant κ 3% low and 37% (76 cases); Tauc gap 13% low and 23% (31 cases, and 1 with no value). Over amorphous materials of all sorts, they were 1% high and 2% for 50 bond lengths, and 1% high and 13% for 53 coordination numbers. No formation energy or thermal conductivity was compared.", "properties": {"density": {"bar": "met", "least_change_taken_as_resolved": "12%"}, "Young's modulus": {"bar": "missed, with an error in a change of 21% (23% among films), against a bar of 11% and 64% for predicting no change", "least_change_taken_as_resolved": "26%"}, "refractive index": {"bar": "missed, with an error in a change of 4.1% among films, against a bar of 3.5% and 19% for predicting no change", "least_change_taken_as_resolved": "7%"}, "dielectric constant κ": {"bar": "missed, with an error in a change of 37% (45% among films), against a bar of 15% and 90% for predicting no change", "least_change_taken_as_resolved": "57%"}, "Tauc gap": {"bar": "missed, with an error in a change of 23%, against a bar of 9% and 39% for predicting no change", "least_change_taken_as_resolved": "26%"}, "mean bond length": {"bar": "missed, with an error in a change of 2.7% among films, against a bar of 2% and 22% for predicting no change", "least_change_taken_as_resolved": "4%"}, "mean coordination number": {"bar": "missed, with an error in a change of 13% (15% among films), against a bar of 10% and 69% for predicting no change", "least_change_taken_as_resolved": "17%"}}}, "atoms_in_the_cell": {"Al": 4, "La": 6, "O": 63, "Si": 21, "Ti": 3}, "density_g_per_cm3": 3.233, "youngs_modulus_gpa": 77.716, "mean_coordination": 4.618, "mean_bond_length_angstrom": 1.916, "formation_energy_ev_per_atom": -3.159, "bulk_modulus_gpa": 59.068, "shear_modulus_gpa": 30.341, "failures": [], "structure_from_the_learned_potential": {"cubic_cell_side_angstrom": 11.127, "positions_angstrom": {"Al": [[6.784, 6.426, 7.67], [10.33, 1.039, 6.615], [6.25, 10.302, 0.174], [6.127, 2.517, 0.496]], "La": [[3.485, 0.544, 10.285], [4.51, 6.117, 5.355], [1.262, 9.586, 5.686], [7.222, 1.843, 8.322], [8.61, 6.337, 1.654], [9.88, 9.543, 3.047]], "O": [[5.357, 8.977, 6.942], [8.764, 7.425, 3.826], [0.22, 5.295, 3.01], [4.725, 7.348, 2.754], [2.306, 5.682, 7.567], [5.232, 9.376, 4.333], [5.87, 9.57, 1.725], [6.402, 3.475, 10.05], [0.934, 0.857, 6.663], [7.747, 2.708, 3.856], [1.108, 8.236, 10.296], [0.521, 7.68, 4.381], [5.839, 0.857, 11.102], [2.584, 6.15, 3.587], [3.299, 9.52, 2.656], [9.338, 8.77, 0.892], [5.293, 0.454, 7.952], [7.518, 5.752, 10.974], [2.665, 7.16, 1.051], [7.815, 9.195, 5.293], [1.047, 1.399, 9.267], [2.136, 11.095, 0.941], [7.733, 9.977, 10.401], [9.88, 10.498, 6.169], [3.823, 4.159, 6.097], [5.649, 4.043, 4.478], [9.04, 0.399, 3.436], [3.952, 2.733, 0.156], [7.942, 2.452, 0.864], [3.138, 1.698, 7.781], [9.787, 1.286, 8.306], [9.368, 7.519, 6.507], [1.015, 10.532, 3.497], [1.014, 3.356, 7.434], [7.661, 0.718, 5.671], [10.318, 1.744, 10.994], [10.114, 4.07, 1.153], [5.149, 9.716, 10.03], [3.225, 8.207, 5.59], [2.322, 10.194, 8.766], [9.763, 2.123, 5.424], [8.973, 3.696, 9.949], [7.708, 10.401, 7.763], [7.293, 5.089, 2.805], [6.906, 7.843, 8.66], [0.87, 8.855, 1.685], [0.879, 5.253, 5.492], [5.079, 6.009, 7.713], [0.793, 8.282, 7.776], [9.522, 8.074, 9.465], [10.889, 5.62, 7.934], [6.228, 3.148, 6.925], [7.699, 5.157, 8.356], [3.998, 5.03, 1.644], [3.307, 5.044, 10.231], [4.614, 1.694, 5.538], [1.688, 4.085, 0.971], [3.533, 10.669, 6.084], [6.993, 6.697, 5.897], [0.191, 6.353, 0.735], [3.241, 7.753, 8.976], [10.35, 10.474, 10.053], [5.731, 2.975, 2.114]], "Si": [[1.871, 10.137, 2.171], [4.397, 9.307, 5.729], [4.202, 0.843, 6.843], [1.186, 7.658, 0.639], [1.537, 1.871, 7.764], [0.968, 4.932, 7.077], [7.587, 4.619, 9.864], [1.924, 8.693, 8.963], [5.091, 3.23, 5.796], [9.295, 2.939, 0.234], [0.376, 4.859, 1.45], [10.639, 0.896, 9.664], [6.643, 3.684, 3.197], [4.827, 9.024, 2.796], [9.226, 9.333, 10.496], [0.994, 6.17, 4.164], [3.281, 4.138, 0.456], [8.216, 7.605, 5.32], [3.486, 6.427, 2.223], [8.579, 1.523, 4.488], [8.225, 10.419, 6.243]], "Ti": [[10.316, 7.34, 8.017], [6.214, 9.432, 8.535], [3.594, 6.018, 8.742]]}}, "structure_relaxed_by_dft": {"cubic_cell_side_angstrom": 11.128, "positions_angstrom": {"Al": [[6.759, 6.417, 7.668], [10.403, 1.135, 6.526], [6.211, 10.193, 0.208], [6.405, 2.327, 0.472]], "La": [[3.456, 0.507, 10.326], [4.407, 6.085, 5.391], [1.365, 9.635, 5.847], [7.352, 1.989, 8.063], [8.426, 6.466, 1.609], [9.941, 9.551, 3.179]], "O": [[5.507, 9.026, 6.976], [8.749, 7.407, 3.829], [0.089, 5.474, 3.005], [4.663, 7.21, 2.768], [2.338, 5.784, 7.427], [5.317, 9.205, 4.351], [5.89, 9.34, 1.715], [6.463, 3.275, 10.034], [1.008, 0.98, 6.536], [7.549, 2.614, 3.85], [1.096, 8.469, 10.403], [0.514, 7.751, 4.523], [5.767, 0.742, 0.165], [2.491, 6.134, 3.617], [3.333, 9.446, 2.735], [9.38, 8.901, 0.956], [5.466, 0.528, 7.909], [7.317, 5.681, 10.983], [2.565, 7.112, 1.072], [7.917, 9.189, 5.329], [1.137, 1.334, 9.17], [2.175, 11.002, 0.996], [7.699, 9.915, 10.413], [9.975, 10.563, 6.138], [3.827, 4.088, 6.124], [5.445, 4.03, 4.267], [9.054, 0.423, 3.456], [3.51, 2.613, 0.108], [8.145, 2.221, 0.799], [3.233, 1.662, 7.747], [9.882, 1.391, 8.227], [9.348, 7.435, 6.539], [1.086, 10.545, 3.613], [1.13, 3.408, 7.471], [7.68, 0.679, 5.696], [10.54, 1.953, 10.884], [9.988, 4.181, 1.178], [5.172, 9.68, 9.989], [3.297, 8.197, 5.703], [2.297, 10.141, 8.552], [9.663, 2.213, 5.421], [8.965, 3.773, 9.966], [7.875, 10.398, 7.815], [7.363, 5.065, 2.845], [7.019, 7.814, 8.664], [0.867, 8.846, 1.831], [0.77, 5.238, 5.491], [5.045, 6.072, 7.745], [0.732, 8.213, 7.837], [9.58, 8.123, 9.548], [10.921, 5.599, 8.011], [6.349, 3.271, 6.653], [7.59, 5.077, 8.354], [3.855, 4.939, 1.614], [3.211, 4.98, 10.178], [4.697, 1.664, 5.489], [1.505, 4.217, 0.956], [3.673, 10.652, 6.074], [6.959, 6.69, 5.895], [0.046, 6.481, 0.694], [3.14, 7.701, 9.117], [10.279, 10.618, 10.063], [5.817, 3.07, 1.884]], "Si": [[1.912, 10.11, 2.28], [4.509, 9.265, 5.773], [4.325, 0.837, 6.826], [1.118, 7.733, 0.684], [1.643, 1.901, 7.705], [0.981, 4.973, 7.078], [7.509, 4.565, 9.874], [1.865, 8.69, 8.986], [5.093, 3.226, 5.659], [9.388, 2.985, 0.199], [0.227, 5.009, 1.455], [10.706, 0.988, 9.603], [6.59, 3.698, 3.117], [4.834, 8.877, 2.827], [9.25, 9.404, 10.539], [0.906, 6.232, 4.209], [3.078, 4.092, 0.421], [8.215, 7.568, 5.336], [3.383, 6.339, 2.227], [8.516, 1.531, 4.479], [8.328, 10.413, 6.278]], "Ti": [[10.263, 7.297, 8.076], [6.361, 9.434, 8.585], [3.543, 6.011, 8.743]]}}, "run_times": ["melt and quench on the learned potential PET-MAD-S 1.6 (with VASP's single points, to correct its pressure), 6 runs (97 to 102 atoms): 5,523 to 6,739 s each on 4 vCPUs (AMD EPYC).", "r²SCAN+rVV10 relaxation in VASP, 6 runs (97 to 102 atoms): 638 to 3,144 s each on 16 vCPUs (AMD EPYC).", "r²SCAN response to a field in VASP, 4 runs (97 to 102 atoms): 1,736 to 3,341 s each on 16 vCPUs (AMD EPYC).", "r²SCAN response to a field in VASP (again, by damped steps, as the Born charges had missed their sum rule), 3 runs (97 to 102 atoms): 2,572 to 3,184 s each on 16 vCPUs (AMD EPYC).", "r²SCAN+rVV10 force constants in VASP, 4 runs (97 to 102 atoms): 763 to 1,411 s each on 16 vCPUs (AMD EPYC).", "r²SCAN+rVV10 elastic constants in VASP, 5 runs (97 to 102 atoms): 1,125 to 2,462 s each on 16 vCPUs (AMD EPYC, Intel Xeon).", "HSE06 levels in VASP, 4 runs (97 to 102 atoms): 212 to 270 s each on 16 vCPUs (AMD EPYC, Intel Xeon).", "r²SCAN optical spectrum in VASP, 4 runs (97 to 102 atoms): 790 to 1,315 s each on 16 vCPUs (AMD EPYC, Intel Xeon).", "r²SCAN+rVV10 elastic constants in VASP, with no result: 1,705 s on 16 vCPUs (AMD EPYC)."]}